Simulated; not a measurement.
{"formula": "Ca2Os2O7", "space_group": "C2", "property": "a calculation that gave no result", "of": {"calculation": "magnetocrystalline anisotropy", "settings": {"functional": "r2SCAN", "self-consistent": false}}, "method": {"name": "magnetocrystalline anisotropy, for the crystal as relaxed in r²SCAN", "program": "dft"}, "notes": ["The remaining notes are on the crystal's structure and ground state.", "The crystal's structure is within 0.1 Å of space group Imm2.", "With spin–orbit coupling a gap in r²SCAN is usually too narrow, so it needn't be nearer the real one than the gap without.", "The magnetic orders were compared without spin–orbit coupling, which is strong on Os, and can change which is lowest.", "r²SCAN can choose the wrong magnetic order, or give one to a crystal that really has none."], "caution": "The crystal's structure or ground state is in some doubt; see the notes after the results.", "structure": {"cell": {"a": 12.431, "b": 7.416, "c": 7.187, "beta": 125.29}, "sites": [["Ca", "4c", 0.0008, 0, 0.2507], ["Ca", "4c", 0.2438, 0.7579, 0.7431], ["Os", "4c", 0.0001, 0.5138, 0.7504], ["Os", "4c", 0.2492, 0.7648, 0.2489], ["O", "2a", 0, 0.439, 0], ["O", "2b", 0, 0.6161, 0.5], ["O", "4c", 0.131, 0.7012, 0.9265], ["O", "4c", 0.1311, 0.7059, 0.3407], ["O", "4c", 0.1316, 0.3343, 0.8296], ["O", "4c", 0.1344, 0.3369, 0.4338], ["O", "4c", 0.1516, 0.9955, 0.1505], ["O", "4c", 0.1575, 0.034, 0.6563]], "relaxed_in": "r²SCAN", "starting_structure": "a measured one from the Crystallography Open Database"}, "ground_state": {"method": "r²SCAN", "program": "dft", "energy_above_hull_meV_per_atom": 0, "magnetic_order": "antiferromagnetic"}, "notes_on_the_results": {"notes": ["The anisotropy is not settled, since second variation couldn't be solved, and self-consistent runs alone aren't made for an order of so low a symmetry. The finest k-mesh has 30 points, with a smearing of 0.05 eV.", "The remaining notes are on the crystal's structure and ground state.", "The crystal's relaxation began in space group Imma with 22 atoms in the primitive cell, and didn't keep that symmetry.", "Against the structure on which the magnetic orders were first compared, the lowest one's relaxation shifts atoms by up to 0.14 Å.", "Without a U, the gap in r²SCAN of a compound with moments on an open d shell can be several times too narrow."]}, "run_times": {"this_calculation": ["r²SCAN single point with force-theorem magnetic anisotropy, stopped by an error (44 atoms, 30 k-points, spin-polarised): 4.5 min on 16 vCPUs (AMD EPYC).", "r²SCAN single point (44 atoms, 30 k-points, spin-polarised): 80 s on 16 vCPUs (AMD EPYC).", "pymatgen, Ewald sums of magnetic dipoles: 1 s on 4 vCPUs (AMD EPYC).", "Together these used 94 vCPU-minutes."]}}